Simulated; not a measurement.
{"formula": "MgVBO4", "space_group": "Cmcm", "property": "band gap and magnetic moments under pressure", "method": {"name": "r²SCAN+U (U = 1 eV on V), from cells of slightly less and more volume with the shape and atoms relaxed, at 0 K", "program": "dft", "known_error": "In our tests of r²SCAN on nine mostly stiff crystals without moments, the gap's dE/d ln V was on average 1.0 eV from the measured one and its dE/dP 7 meV per GPa, though a soft crystal's error per GPa can be many times that, and those tests say nothing of a magnet's slopes."}, "notes": ["The remaining notes are on the crystal's structure and ground state.", "In our tests on oxides, the gap in r²SCAN with a U missed measured ones by 0.5 eV on average, and was about as often too wide as too narrow.", "r²SCAN+U can choose the wrong magnetic order, or give one to a crystal that really has none."], "caution": "Some of these results are doubtful; see the notes after them.", "structure": {"cell": {"a": 5.234, "b": 7.91, "c": 6.052}, "sites": [["Mg", "4c", 0, 0.3304, 0.25], ["V", "4a", 0, 0, 0], ["B", "4c", 0, 0.6569, 0.25], ["O", "8f", 0, 0.2415, 0.5534], ["O", "8g", 0.2323, 0.5379, 0.25]], "relaxed_in": "r²SCAN+U (U = 1 eV on V)", "starting_structure": "a calculated one from the Alexandria database"}, "values": {"gap_slope_with_pressure_meV_per_GPa": -3.3, "gap_slope_with_log_volume_eV": 0.69, "least_direct_gap_slope_with_log_volume_eV": 0.76, "log_moment_slope_with_log_volume": 0.23, "hydrostatic_bulk_modulus_GPa": 209}, "ground_state": {"method": "r²SCAN+U", "program": "dft", "energy_above_hull_meV_per_atom": 94, "band_gap_eV": 1.71, "magnetic_order": "antiferromagnetic"}, "notes_on_the_results": {"notes": ["With 2% less and more volume (steps of 0.02 in ln V), and the shape and atoms relaxed, in the same magnetic order, the pressure changes by +4.35 and −3.99 GPa, which is a bulk modulus of 209 GPa. Each 1% of volume changes a by 0.44%, b by 0.31% and c by 0.24%.", "The r²SCAN+U gap changes by −15 meV when squeezed and by +13 meV when stretched, so dE/d ln V is 0.69 eV and dE/dP is −3.3 meV per GPa.", "The least direct gap changes by −16 meV when squeezed and by +14 meV when stretched, so its dE/d ln V is 0.76 eV and its dE/dP is −3.7 meV per GPa.", "The integral of the spin density's size, which is 0.30 μB per atom, changes by −0.47% when squeezed and by +0.47% when stretched, so d ln m/d ln V is 0.23.", "A slope of under 1 eV in the volume is within the method's error, so even its sign is unsure."]}, "run_times": {"this_property": ["r²SCAN+U relaxation in a fixed cell, 7 runs (28 atoms, 144 k-points, spin-polarised): from 26 s (2 steps) to 53 s (5 steps) on 16 vCPUs (AMD EPYC), summing to 4.5 min.", "r²SCAN+U single point with band energies, 3 runs (28 atoms, 144 k-points, spin-polarised): from 22 s (bands at 57 k-points) to 33 s (bands at 80 k-points) on 16 vCPUs (AMD EPYC), summing to 79 s.", "Together these used 94 vCPU-minutes."]}}